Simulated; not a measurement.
{"formula": "BaAg2S2", "space_group": "P-3m1", "property": "point defect", "of": {"defect": "P on S's site"}, "method": {"name": "r²SCAN supercell at one k-point, searched from several starting structures in PBEsol, corrected for its size, and set against HSE06's band edges", "program": "VASP 6.6.1, with our DFT code for the band edges and the permittivity, and pydefect 0.10.1 for the correction", "known_error": "Twenty-four acceptors' levels were 0.26 eV from measured ones on average, and mostly too deep; formation energies were 0.5 eV off for Schottky and Frenkel pairs, nearly all in halides, and a like calculation of neutral oxygen vacancies was 0.8 eV off."}, "notes": ["Charges from +3 to −1 were calculated, in a supercell of 50 atoms whose images lie 10.5 Å apart. There, at one mean-value k-point, away from Γ, VASP relaxed 20 defect structures with PBEsol, and then, with r²SCAN, the best at each charge that the defect held. A relaxation stops, often at its first step in the second functional, once it is predicted to gain under 4 meV more in the first or 8 meV in the second, and that gain is counted. One that runs out of steps may have up to 50 meV left. The size correction (after Kumagai and Oba) uses a static permittivity of 13.4 to 15.9 by axis.", "Each charge's spin was chosen at a k-point that splits degenerate levels, and in PBEsol unless another came close there, so a higher one may be the true one. Only the nearest neighbours are listed, so longer bonds may be left out.", "The remaining notes are on the crystal's structure and ground state.", "A real form can lie above another if it is made at high pressure or temperature. DFT can also misrank two forms, as r²SCAN puts rutile above anatase, and hcp Co above bcc.", "r²SCAN puts Cu's and Ag's filled d levels too high, so such a compound's gap is typically 0.6 to 1.1 eV too narrow, and can close."], "caution": "Some of these results are doubtful; see the notes after them.", "structure": {"cell": {"a": 4.385, "c": 7.241}, "sites": [["Ag", "2d", "1/3", "2/3", 0.3764], ["Ba", "1a", 0, 0, 0], ["S", "2d", "1/3", "2/3", 0.7441]], "relaxed_in": "r²SCAN", "starting_structure": "a measured one from the Crystallography Open Database"}, "values": {"stable_charges": null, "transition_levels": null, "formation_energy_with_fermi_level_at_valence_band_top_eV": null, "formation_energy_with_fermi_level_in_mid_gap_eV": null}, "ground_state": {"method": "r²SCAN", "program": "our DFT code", "energy_above_hull_meV_per_atom": 26, "magnetic_order": "none"}, "notes_on_the_results": {"notes": ["The band edges are HSE06's, by our DFT code, 2.0 eV apart. Aligned by the mean electrostatic potential, HSE06's valence-band top lies 0.47 eV below r²SCAN's, and its conduction-band bottom 0.19 eV above r²SCAN's, whose gap is 1.30 eV with the supercell's settings. Unless it is said below, a deep level stays put while those edges move, so its depth changes by that edge's shift.", "The defect's levels aren't settled, since at a charge of +3 the whole cell rearranged. Started from the same rearrangement, the perfect supercell gains nothing that matters in PBEsol, so the rearrangement is the defect's own, and reaches too far for this cell.", "The study goes on without counting those runs of the defect, so none of the numbers below is settled. As the Fermi level rises through the gap, the defect's charge goes from +1 to −1. (+1/−1) isn't settled: at a charge of 0, the search for a trapped hole found only one that has at most a quarter of its orbital on any one atom, and whose depth this method can't give. Such a carrier can still be a small polaron that one atom shares with its neighbours. By r²SCAN or r²SCAN+rVV10, with the self-interaction taken out, most that we examined had over two thirds of their orbital on seven atoms. Whatever that state's energy, the charges +1 and −1 cross 0.69 eV above the valence-band top and 1.28 eV below the conduction-band bottom, so the acceptor level is at least that deep. The charge of +1 may not be stable at all, since the state at a charge of 0 may lie lower.", "At a charge of −1, it has 4 Ag at 2.50 to 2.56 Å and 3 Ba at 3.10 to 3.15 Å, where S had 4 Ag at 2.67 Å and 3 Ba at 3.14 Å. At a charge of +1, with two unpaired electrons, it has 4 Ag at 2.48 to 2.53 Å and 3 Ba at 3.26 to 3.30 Å, where S had 4 Ag at 2.67 Å and 3 Ba at 3.14 Å.", "Formation energy, not settled: 2.95 eV with the Fermi level in mid-gap (2.56 eV at the valence-band top and 1.97 eV at the conduction-band bottom), under the conditions of growth that favour the defect most, with chemical potentials, counted from the elements at 0 K, of −1.33 eV for P and −0.44 eV for S, in equilibrium with elemental Ag, solid BaS from the Materials Project, solid BaAg₈S₅ from the Materials Project and solid Ba₃P₂S₈ from the Materials Project. These energies put the crystal 7 meV per atom above its competing phases of other formulas, which is within the functional's error, so it is taken as level with them, which narrows the chemical potentials' range or fixes them.", "At a charge of +3 at least one starting structure didn't settle, or rearranged the whole cell, and is left out.", "These further numbers aren't settled. Another state at a charge of +3 isn't counted, since the whole cell rearranged. A state at a charge of 0 isn't counted, since a carrier might trap itself more deeply. If they are counted, then by r²SCAN's own states, at +3, +2, +1, 0 and −1, (+3/+1) lies 0.04 eV above the valence-band top, (+1/0) lies 0.50 eV above the valence-band top and (0/−1) lies 0.88 eV above the valence-band top. At a charge of 0 the search for a trapped hole found one that is bound by 0.74 eV, but only 21% of it lies on its leading atom. The distortion that traps the hole costs 0.31 eV, so that its light would peak at 0.91 eV.", "The remaining notes are on the crystal's structure and ground state.", "The crystal lies 26 meV per atom above another structure of this formula, one from our own calculations in space group R-3."]}, "run_times": {"this_property": ["Our DFT code, r²SCAN single point (5 atoms, 108 k-points): 7 s on 4 vCPUs (Intel Xeon).", "Our DFT code, HSE06 single point (5 atoms, 144 k-points): 25 s on 16 vCPUs (Intel Xeon).", "Our DFT code, r²SCAN single point with band energies (5 atoms, 196 k-points, bands at 4 k-points): 9 s on 4 vCPUs (Intel Xeon).", "Our DFT code, r²SCAN DFPT Γ-point phonons, permittivity and Born charges with their ground state (5 atoms, 240 k-points, further k-points of its own for the field's response): 23 s on 16 vCPUs (AMD EPYC).", "pydefect, finite-size charge corrections, 29 runs: 1 to 3 s each on 4 vCPUs, summing to 59 s.", "Its runs, timed or not, include those on the perfect crystal, and any on an element, but not those behind its hull of competing phases."]}}